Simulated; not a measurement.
{"step": "Al(CH3)3* → Al(CH3)2* + CH3*", "covered_by": "Ti*, 25 in the cell, or 17.9 a nm²", "face": "Al₃Ti(110)", "about": "Part of a network of reactions for the thermal atomic layer deposition of Al3Ti on itself. The slab was cut from the crystal at rev-vdW-DF2's lattice (a = 3.833, c = 8.610 Å), and is 8.1 Å thick, with its lowest 57% of atoms held and Al outermost. In rev-vdW-DF2 it had the lowest surface energy of 23 endings of 9 low-index faces that aren't polar, each in its smallest cell, at chemical potentials midway between those of the film's equilibria with its two neighbouring solids. In rev-vdW-DF2's tests of this slab with Cl, CO and an adatom, a finer k-mesh than the energies' moved an energy of adsorption by up to 0.03 eV (1.9%), a wider cell (where the site was the same) by 0.007 eV (0.5%), and more held layers by 0.07 eV (4.5%), where the percentages are of those energies' mean size.", "method": "Plane-wave PAW DFT in our DFT code. rev-vdW-DF2 made the structures and vibrations, from starts that learned potentials proposed, and r²SCAN+rVV10, optB88-vdW and RPBE are single points on those structures. optB88-vdW is close kin to rev-vdW-DF2, so their agreement shows little. RPBE has no dispersion, so it binds large fragments too weakly, to the slab and to each other. A star marks what is adsorbed. Energies are electronic, with no zero-point energy unless they say so. PET-MAD ran with D3 dispersion. The slab is Al66Ti18, with its lowest 48 atoms held, in a cell of 1.40 nm² by 27.5 Å, with a dipole correction. Its k-mesh is 2×2 shifted for structures and 3×3 shifted for energies, which are extrapolated from a Gaussian smearing of 0.2 eV. Each energy had a search for lower electronic states. rev-vdW-DF2's also tested for a magnet, and the other methods have spin only where it found one. But r²SCAN+rVV10, which favours magnets, was tried with spin on this layer in any case. In a bond or a structure the slab's atoms are marked (s) and the layer's (l), and z is from the slab's highest atom under the layer alone. Atoms count as bonded within 1.22 times the sum of their covalent radii plus 0.1 Å, and hollows of different stacking aren't told apart. Wavenumbers are with the slab held still, so by the reduced mass the stretch of a bond to one of its atoms is too low, by up to about half where that atom is much the lighter. The layer is held still too, so the stretch of a heavy atom's bond to one of its light atoms can be several times too low. The layer serves as the surface. Its atoms stay near their places in the lowest arrangement found in which all touch the slab, and none of the slab's moves by over about 1.8 Å. Each energy is taken against that layer alone. Whatever the equation names is added to the whole layer. Whether such a layer would form, or last at a process's temperature, isn't tested here. Each reactant and product is at its lowest found, in a cell of its own with the whole layer.", "the_layer_alone_in_rev-vdW-DF2": {"copies_by_their_bonds": {"Ti to 1 Al": 11, "Ti to 4 Al and 1 Ti": 6, "Ti to 5 Al": 6, "Ti to 2 Al": 2}, "contacts_of_bonding_length_between_copies": {"Ti–Ti": 77}, "it_rebuilds_the_face": "It moves atoms of the slab by up to about 1.1 Å."}, "search": "The learned potential PET-MAD began 18 scans and 40 guesses with the bonds half made, and refined the lowest. DFT tried 2 of its lowest paths, and a lower one may exist. Moves between sites are taken to be faster than the step.", "known_errors": ["Against 15 barriers of small molecules on Ru, Rh, Ir and NiAl, derived from measurements (three are those of functionals that match molecular beams, one of them RPBE), the mean absolute error was 0.41 eV (46% of the mean size) in rev-vdW-DF2, 0.50 (55%) in r²SCAN+rVV10, 0.35 (39%) in optB88-vdW and 0.16 (18%) in RPBE. On average rev-vdW-DF2 put the 7 from the gas 0.56 eV (77%) too low, the 5 splittings on the surface 0.29 eV (31%) too low and the 3 recombinations 0.28 eV (22%) too high. In rev-vdW-DF2, 29 differences between them of over 0.2 eV (0.87 on average) were 58% off, and 86% had the right sign. So rev-vdW-DF2 missed our pass mark (0.2 eV and 25%, with differences under 50% off and 85% right in sign). RPBE met it. Trends between faces are barely tested. No measured case had a halogen, a precursor or a large ligand, or was on Mo or a silicide.", "In all 26 whole reactions that were checked against tabulated enthalpies (of metal halides, carbonyls and RuO₄), all four methods put the way from the gaseous precursor to the film too far uphill, by a mean 1.6 to 1.9 eV a molecule (47% to 57% of the mean size). Their spread doesn't show this error, and how it's shared among the steps is unknown.", "That check is of clean faces. Among spectators only two values were checked, water's binding among O on Ru and CO's barrier to burning among O on Rh (with 0.44 of a layer, against the measured 0.5), and the mean absolute error was 0.18 eV (20% of the mean size) in rev-vdW-DF2, 0.33 (37%) in r²SCAN+rVV10, 0.18 (21%) in optB88-vdW and 0.27 (30%) in RPBE. These are too few for a pass.", "A lower arrangement may exist. A fragment that is no step's reactant has seldom had such a start.", "Of 161 random states and tops on covered faces, a search twice as long from another seed found one lower by over 0.1 eV for 29 (18%), by 1.12 eV at most, and only a higher one for 25. It found one for 1 of the 2 that had none.", "In 14 random cases with no spin in the narrower cells, VASP's r²SCAN+rVV10 gave the saddles' heights over their two ends within 0.008 eV of this program's on average (1.0% of their mean size), and 0.04 eV at worst."], "outcome": "In DFT a rough band between a minimum of the reactants and one of the products showed no saddle above both, so the top is the highest minimum on it.", "top_above_the_reactants_eV": {"covered": {"rev-vdW-DF2": 0.08, "r²SCAN+rVV10": 0.07, "optB88-vdW": 0.1, "RPBE": 0.13, "range": "0.06 eV, of values near zero (0.03 eV without RPBE)"}}, "top_above_the_free_molecule_eV": {"covered": {"rev-vdW-DF2": -3.19, "r²SCAN+rVV10": -3.57, "optB88-vdW": -3.06, "RPBE": -1.85, "range": "1.72 eV, 59% of their mean size (0.51 eV without RPBE)", "signs": "agree"}}, "top_above_the_products_eV": {"covered": {"rev-vdW-DF2": 1.18, "r²SCAN+rVV10": 1.25, "optB88-vdW": 1.17, "RPBE": 1.34, "range": "0.17 eV, 14% of their mean size (0.08 eV without RPBE)"}}, "reaction_energy_eV": {"covered": {"rev-vdW-DF2": -1.1, "r²SCAN+rVV10": -1.18, "optB88-vdW": -1.07, "RPBE": -1.21, "range": "0.14 eV, 12% of their mean size (0.11 eV without RPBE)", "signs": "agree"}}, "rates": {"about": "By transition-state theory, at kT/h over the highest in free energy of the top and the two sides, with no tunnelling, diffusion or count of equivalent paths. Where two fragments meet, a constant is per site, and is to be multiplied by both coverages. The adsorbate's atoms vibrate harmonically on a rigid slab, with imaginary modes and those under 50 cm⁻¹ raised to that, which understates the entropy of what is loosely bound. They leave out the layer's own vibrations and the entropy of its arrangements.", "°C": [200, 300, 400], "forward": {"rev-vdW-DF2_zero_point_change_to_the_top_eV": 0.0, "rev-vdW-DF2_prefactor_over_the_top_at_300_°C_per_s": "9.6e+12", "log10_rate_constant_per_s": {"rev-vdW-DF2": [12.1, 12.3, 12.5], "r²SCAN+rVV10": [12.2, 12.4, 12.5], "optB88-vdW": [11.9, 12.1, 12.3], "RPBE": [11.5, 11.8, 12.0], "range": [0.7, 0.6, 0.5], "range_without_RPBE": [0.3, 0.3, 0.2]}}, "backward": {"rev-vdW-DF2_zero_point_change_to_the_top_eV": 0.0, "rev-vdW-DF2_prefactor_over_the_top_at_300_°C_per_s": "9.0e+12", "log10_rate_constant_per_s": {"rev-vdW-DF2": [0.3, 2.6, 4.2], "r²SCAN+rVV10": [-0.5, 1.9, 3.6], "optB88-vdW": [0.4, 2.7, 4.3], "RPBE": [-1.4, 1.2, 3.0], "range": [1.8, 1.5, 1.3], "range_without_RPBE": [0.9, 0.8, 0.7]}}, "from_the_gas": {"about": "Of an ideal gas that is trapped at every collision, and then either leaves or takes this step, on 15 sites a nm².", "collisions_per_site_and_s_at_10_Pa": [9500.0, 8600.0, 8000.0], "log10_chance_per_collision": {"rev-vdW-DF2": [0.0, 0.0, 0.0], "r²SCAN+rVV10": [0.0, 0.0, 0.0], "optB88-vdW": [0.0, 0.0, 0.0], "RPBE": [0.0, 0.0, 0.0], "range": [0.0, 0.0, 0.0], "range_without_RPBE": [0.0, 0.0, 0.0]}}}, "in_rev-vdW-DF2": {"apart": {"Al(CH3)3*": "Al to 7 Ti; C to 1 Ti (×2); C to 2 Ti", "Al(CH3)2*": "Al to 6 Ti; C to 1 Ti; C to 2 Ti", "CH3*": "C to 3 Ti"}, "along_the_path": {"before": {"eV_against_the_top_on_the_structures_mesh": 0.0, "parting_Al1–C6_Å": 2.37, "bonded": "Al to 7 Ti; C to 2 Ti (×2); C to 1 Ti; H to 1 Ti"}, "top": {"eV_against_the_top_on_the_structures_mesh": 0.0, "parting_Al1–C6_Å": 2.37, "bonded": "Al to 7 Ti; C to 2 Ti (×2); C to 1 Ti; H to 1 Ti"}, "after": {"eV_against_the_top_on_the_structures_mesh": -0.71, "parting_Al1–C6_Å": 3.6, "bonded": "Al to 7 Ti; C to 2 Ti; C to 3 Ti; C to 1 Ti"}}, "at_the_top": {"bonds_to_the_slab_Å": {"Al1–Ti(l)": [2.63, 2.72, 2.79, 2.8, 2.93, 2.94, 3.14], "C2–Ti(l)": [2.4, 2.55], "C6–Ti(l)": [2.39, 2.48], "C10–Ti(l)": [2.15], "H11–Ti(l)": [2.11]}, "own_bonds_Å": {"Al1–C2": 2.2, "Al1–C6": 2.37, "Al1–C10": 2.31}, "bader_charge_e": -1.55, "bader_charges_e": {"Al1": 0.75, "C2": -0.75, "C6": -0.7, "C10": -0.69}, "work_function_eV": {"the_layer_alone": 3.64, "with_it": 3.3}, "wavenumbers_cm-1": "30 120 138 148 184 221 230 260 267 283 321 330 344 387 407 472 508 550 597 640 650 1127 1236 1248 1306 1326 1375 1382 1415 1422 2627 2672 2700 2785 2815 2850 2875 2925 3035", "structure_Å": "Al1 0.00 0.00 2.83; C2 -0.55 1.81 3.95; H3 -0.02 2.79 4.06; H4 -1.64 2.03 4.11; H5 -0.28 1.29 4.90; C6 1.42 -1.41 4.10; H7 2.48 -1.43 4.48; H8 1.03 -2.43 4.30; H9 0.91 -0.78 4.87; C10 -1.60 -1.19 3.99; H11 -2.69 -0.91 3.80; H12 -1.54 -2.30 4.09; H13 -1.38 -0.77 4.98; Ti(l) 0.42 2.61 1.91; Ti(l) 1.78 0.34 0.52; Ti(l) 3.05 -0.69 2.52; Ti(l) -0.80 0.01 0.32; Ti(l) 0.97 -2.35 1.85; Ti(l) -2.03 1.90 1.88; Ti(l) -2.05 -1.68 1.95"}}, "notes": ["On the clean face's lowest proposed path DFT found no saddle, as it only falls towards the products, so there is no top to compare."], "doubts": ["Some of these results are doubtful; see the notes after them."], "notes_on_the_results": {"doubts": ["Al(CH3)3* moves distant atoms of the slab or the layer by up to 0.81 Å, so its energy may include a change of the face itself.", "Al(CH3)3* had the program's warning on its electronic state: changed order, unconfirmed state.", "In rev-vdW-DF2 3 of 5 starts of Al(CH3)3* didn't stay as they were. The lowest of those became Al(CH3)2* + CH3*, 0.64 eV below the given state, which may be short-lived.", "On PET-MAD 16 of 112 starts of Al(CH3)3* broke up, so it may split as it lands. Its state is only the lowest that stayed whole.", "Al(CH3)2* moves distant atoms of the slab or the layer by up to 0.96 Å, so its energy may include a change of the face itself.", "Al(CH3)2* had the program's warning on its electronic state: changed order, unconfirmed state.", "CH3* had the program's warning on its electronic state: changed order, unconfirmed state.", "The top moves distant atoms of the slab or the layer by up to 0.8 Å, so its energy may include a change of the face itself.", "The top had the program's warning on its electronic state: changed order, unconfirmed state.", "The layer alone had the program's warning on its electronic state: changed order."]}, "run_times": ["a search for a fragment's layers with the learned potential PET-MAD (114 atoms): 2,484 s on 16 vCPUs (AMD EPYC).", "anneals by molecular dynamics, and relaxations with a learned potential, and not DFT (109 atoms): 107 s on one shared H100.", "relaxations with a learned potential, and not DFT (109 atoms): 1 s on one shared H100.", "rev-vdW-DF2 relaxation of a slab in our DFT code, 3 runs (109 atoms): 128 to 333 s each on 16 vCPUs (AMD EPYC).", "rev-vdW-DF2 single point on a slab in our DFT code, with a search for lower electronic states, 3 runs (109 atoms): 36 to 718 s each on 16 vCPUs (AMD EPYC, Intel Xeon).", "a search for a fragment's poses with the learned potential PET-MAD (122 atoms): 1,519 s on 16 vCPUs (AMD EPYC).", "a search for a step's saddles with the learned potential PET-MAD (122 atoms): 1,710 s on 16 vCPUs (Intel Xeon).", "rev-vdW-DF2 search for a saddle and its ends in our DFT code, with the learned potential PET-MAD choosing the steps (122 atoms): 11,240 s on 16 vCPUs (Intel Xeon).", "r²SCAN+rVV10 single point on a slab in our DFT code, with a search for lower electronic states, 2 runs (109 to 122 atoms): 272 to 441 s each on 16 vCPUs (AMD EPYC, Intel Xeon).", "optB88-vdW single point on a slab in our DFT code, with a search for lower electronic states, 2 runs (109 to 122 atoms): 60 to 177 s each on 16 vCPUs (AMD EPYC, Intel Xeon).", "RPBE single point on a slab in our DFT code, with a search for lower electronic states, 2 runs (109 to 122 atoms): 135 to 184 s each on 16 vCPUs (Intel Xeon).", "r²SCAN+rVV10 single point on a slab in our DFT code, with a search for lower electronic states, 2 runs (109 to 122 atoms): 2,015 to 4,019 s each on 32 vCPUs (AMD EPYC).", "rev-vdW-DF2 single point on a slab in our DFT code, with a search for lower electronic states (122 atoms): 439 s on 32 vCPUs (AMD EPYC).", "rev-vdW-DF2 force constants of an adsorbate by finite differences in our DFT code, 3 runs (122 atoms): 971 to 1,417 s each on 16 vCPUs (AMD EPYC, Intel Xeon)."]}